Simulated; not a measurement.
{"material": "amorphous Co₄₉Ni₃₅B₁₆", "nominal_atomic_percent": {"B": 16.0, "Co": 49.0, "Ni": 35.0}, "how_its_cells_were_made": "The learned potential PET-OMat-S 1.0 cooled 4 melts of about 100 atoms (starting temperature 2800 to 3000 K) at 76 to 82 K/ps, with its pressure corrected to DFT's, to 45% of their starting temperature, and then to 300 K in a few ps. VASP, in r²SCAN at one k-point, with collinear spin from a ferromagnetic start, then relaxed each glass's atoms and volume at 0 K. So fast a quench leaves more disorder than a real glass has, and the composition may really crystallise or unmix.", "cell": "Number 2 of 4. One cell's values scatter about the glass's.", "atoms_in_the_cell": {"B": 16, "Co": 50, "Ni": 36}, "structure": {"method": "A learned potential's quench, relaxed in r²SCAN by VASP.", "cubic_cell_side_angstrom": 10.063, "positions_angstrom": {"B": [[3.57, 3.68, 6.71], [0.14, 8.41, 6.34], [4.0, 9.99, 9.67], [7.07, 2.45, 6.31], [0.66, 2.78, 7.55], [5.17, 4.37, 4.32], [7.33, 9.56, 7.7], [9.9, 2.0, 2.32], [5.87, 5.23, 8.49], [1.2, 6.13, 1.25], [2.5, 10.02, 8.77], [3.5, 7.29, 3.0], [8.56, 3.88, 9.19], [8.25, 5.64, 4.13], [0.57, 5.99, 6.25], [9.24, 9.43, 5.16]], "Co": [[9.75, 0.01, 0.66], [6.51, 2.79, 1.96], [8.56, 3.4, 3.26], [2.12, 9.38, 0.8], [2.34, 3.93, 8.33], [5.74, 9.17, 8.84], [2.79, 5.57, 6.61], [3.37, 8.11, 9.03], [2.1, 5.47, 2.93], [9.35, 8.94, 2.78], [8.99, 3.08, 5.69], [7.91, 0.89, 2.15], [3.19, 9.31, 3.2], [9.82, 5.54, 0.03], [7.61, 6.71, 1.06], [5.65, 0.38, 2.71], [5.86, 8.98, 6.29], [9.36, 9.72, 7.79], [0.52, 3.4, 9.54], [4.35, 7.34, 7.06], [2.5, 4.46, 0.57], [8.92, 2.27, 0.56], [6.92, 1.91, 4.25], [4.09, 0.08, 7.43], [4.28, 4.77, 2.47], [0.12, 4.98, 4.44], [1.64, 6.27, 9.1], [1.36, 1.86, 0.86], [6.8, 2.87, 9.65], [3.91, 5.68, 8.82], [4.93, 0.51, 4.91], [5.8, 4.9, 0.53], [9.27, 1.04, 4.04], [0.87, 1.14, 8.73], [1.11, 9.25, 4.64], [5.41, 6.83, 2.09], [1.44, 7.82, 2.54], [7.31, 9.52, 4.15], [4.52, 8.83, 1.23], [0.37, 1.31, 6.11], [1.8, 7.49, 7.08], [0.83, 2.77, 4.06], [1.33, 3.86, 6.08], [6.96, 4.15, 5.11], [7.73, 0.52, 9.53], [9.85, 7.76, 0.7], [7.52, 7.45, 3.19], [4.42, 3.08, 0.88], [3.22, 6.76, 0.98], [5.14, 5.08, 6.52]], "Ni": [[9.5, 6.11, 2.45], [8.11, 8.25, 6.3], [3.26, 1.77, 9.35], [9.64, 7.05, 7.85], [8.77, 2.2, 8.02], [8.49, 5.73, 6.14], [7.92, 0.67, 6.13], [1.23, 0.56, 2.74], [6.97, 8.97, 1.23], [4.17, 6.23, 4.53], [3.25, 3.94, 4.71], [2.63, 1.19, 4.69], [6.67, 5.08, 2.97], [3.52, 1.01, 1.67], [5.24, 8.34, 3.91], [5.61, 7.09, 9.76], [0.44, 3.96, 1.87], [9.56, 7.34, 4.61], [7.76, 5.7, 9.02], [4.8, 3.43, 8.38], [9.81, 4.62, 7.7], [1.78, 9.77, 6.91], [6.5, 6.59, 5.1], [2.67, 1.96, 6.98], [1.85, 6.86, 4.77], [4.65, 2.47, 3.43], [5.08, 2.67, 5.89], [8.08, 4.4, 1.1], [0.96, 8.68, 8.97], [6.59, 6.91, 7.48], [6.2, 1.34, 7.74], [7.99, 8.18, 9.18], [2.56, 2.99, 2.56], [5.55, 0.95, 0.36], [3.4, 8.76, 5.49], [7.18, 4.01, 7.49]]}}, "density": {"method": "The volume that VASP's r²SCAN gave after the learned potential's quench.", "known_error": "Against 31 measured amorphous metals it was 3% high on average, and its root-mean-square error in a change was 9%.", "g_per_cm3": 8.53}}